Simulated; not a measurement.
{"formula": "K5CuAs2", "space_group": "P6_3/mmc", "property": "electronic permittivity and Born charges", "method": {"name": "HSE06 perturbation theory, with the ions held, on the structure from r²SCAN+rVV10", "program": "dft", "known_error": "In our tests of HSE06 on 19 crystals without moments, the electronic permittivity was typically 2% from the measured one, and at worst 35% too low."}, "notes": ["Those differ slightly, which adds to the error of any difference between the runs, and can by itself fail a check.", "The indices and the reflectance, at normal incidence, hold well below the gap and above the vibrations, and the polarisability is by Clausius and Mossotti's relation. A single permittivity is a mean over directions, and the single index and the reflectance follow from the mean electronic permittivity. The principal indices are listed lowest first, and the birefringence is their spread.", "Tensors have x along a and y in the plane of a and b, and a Born tensor is that of the atom at its site's listed position, with a row for each direction of the field. An element's sites are numbered in the structure's order.", "The structure's stability wasn't tested in HSE06."], "caution": "Some of these results are doubtful; see the notes after them.", "structure": {"cell": {"a": 5.686, "c": 18.625}, "sites": [["K", "2c", "1/3", "2/3", 0.25], ["K", "4e", 0, 0, 0.1472], ["K", "4f", "1/3", "2/3", 0.05], ["Cu", "2d", "1/3", "2/3", 0.75], ["As", "4f", "1/3", "2/3", 0.6266]], "relaxed_in": "r²SCAN+rVV10", "starting_structure": "a calculated one from the Materials Project"}, "values": {"electronic_permittivity": 5.24, "refractive_index": 2.29, "principal_refractive_indices": [2.167, 2.167, 2.517], "birefringence": 0.35, "reflectance_below_the_gap": 0.154, "electronic_polarisability_Å3_per_formula_unit": 36.5, "electronic_permittivity_tensor": [[4.7, 0, 0], [0, 4.7, 0], [0, 0, 6.33]], "born_charges_e": [{"site": "K1", "mean": 1.01, "tensor": [[1.14, 0, 0], [0, 1.14, 0], [0, 0, 0.74]]}, {"site": "K2", "mean": 0.92, "tensor": [[0.96, 0, 0], [0, 0.96, 0], [0, 0, 0.83]]}, {"site": "K3", "mean": 0.99, "tensor": [[0.85, 0, 0], [0, 0.85, 0], [0, 0, 1.28]]}, {"site": "Cu", "mean": -0.24, "tensor": [[-1.05, 0, 0], [0, -1.05, 0], [0, 0, 1.37]]}, {"site": "As", "mean": -2.3, "tensor": [[-1.86, 0, 0], [0, -1.86, 0], [0, 0, -3.17]]}]}, "ground_state": {"method": "r²SCAN+rVV10", "program": "dft", "energy_above_hull_meV_per_atom": 0, "magnetic_order": "none"}, "notes_on_the_results": {"notes": ["The field's k-mesh was a little too coarse. So HSE06's response is corrected by two thirds of the change that r²SCAN shows from that mesh to a converged one, since HSE06's electronic permittivity changed by about that share in our tests. Uncorrected, the mean electronic permittivity is 5.20.", "Where the gap without exact exchange is narrow or closed, as it is here, HSE06's electronic permittivity can be far off.", "The remaining notes are on the crystal's structure and ground state.", "At its size, the gap in r²SCAN+rVV10 is typically 20 to 40% too narrow, by our tests, and can be under half the real one."]}, "run_times": {"this_property": ["HSE06 single point (16 atoms, 32 k-points): 41 s on 16 vCPUs (AMD EPYC).", "HSE06 DFPT permittivity and Born charges with their ground state (16 atoms, 32 k-points): 14 min on 32 vCPUs (AMD EPYC).", "r²SCAN DFPT permittivity and Born charges with their ground state (16 atoms, 32 k-points): 2.8 min on 16 vCPUs (Intel Xeon).", "r²SCAN DFPT permittivity and Born charges with their ground state (16 atoms, 98 k-points, further k-points of its own for the field's response): 96 s on 16 vCPUs (AMD EPYC).", "Together these used 8.9 vCPU-hours."]}}